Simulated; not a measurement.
{"formula": "GaSb", "space_group": "F-43m", "property": "the electronic and static permittivities, Born charges and optical vibrations at Γ", "method": {"name": "the dielectric response, starting from the crystal as relaxed in r²SCANh", "program": "our DFT code", "as_run": ["Our DFT code calculated the response to a field and the vibrations at Γ by perturbation theory in r²SCANh, for the relaxed crystal."], "in_general": "Perturbation theory gives the electronic permittivity and, except in most magnets, the Born charges. Where it can't take the ground state's functional, another stands in. Harmonic vibrations give the ions' part. Against measurements, r²SCAN's electronic permittivity was typically 5% off (HSE06's 2%), at worst 31% high or 66% low, and the top frequency 3%. Across 120 crystals, r²SCAN's static permittivity was typically 4% off below 20, and 21% above. Our DFT code gives the electrons' response and force constants. A repeat uses VASP. Our own scripts take slopes where runs give only forces or Berry phases, impose symmetry and sum rules, find the modes, and apply Gonze and Lee's formulas."}, "notes": ["Our DFT code calculated the response to a field and the vibrations at Γ by perturbation theory in r²SCANh, for the relaxed crystal."], "caution": "Some of these results are doubtful; see the notes after them.", "structure": {"cell": {"a": 6.117}, "sites": [["Ga", "4a", 0, 0, 0], ["Sb", "4c", 0.25, 0.25, 0.25]], "relaxed_in": "r²SCANh", "starting_structure": "a calculated one from the Materials Project"}, "values": {"electronic_permittivity": null, "static_permittivity": null, "refractive_index": null, "birefringence": null, "lowest_optical_vibration_at_Γ_in_cm⁻¹": null, "highest_vibration_at_Γ_without_the_longitudinal_shift_in_cm⁻¹": null, "highest_vibration_at_Γ_with_the_longitudinal_shift_in_cm⁻¹": null}, "notes_on_the_results": {"notes": ["This tool's values are printed only as calculated, and are too unsure to count as results. The response to a field didn't converge with the k-points of our usual mesh, nor with those of a finer one.", "Electronic permittivity ε∞, with the ions held: 13.12. Well below the gap and above the vibrations, the mean gives a refractive index of 3.622.", "Born charges in e, as means over directions: Ga +1.77, Sb −1.77.", "Static permittivity, with the ions free and the cell held: 14.3. The ions' part comes from the vibration at 227 cm⁻¹, whose kinetic energy is 64% Ga and 36% Sb.", "Optical vibrations at Γ, without the longitudinal shift, in cm⁻¹: 227* (×3). Those marked * are infrared-active. With the field that a long polar wave brings, the highest frequency in any direction is 237 cm⁻¹."], "on_the_method": {"caveats": ["This tool's values are printed only as calculated, and are too unsure to count as results."]}}, "run_times": {"this_calculation": ["Our DFT code, r²SCANh DFPT Γ-point phonons with their ground state (2 atoms, 9×9×9 k-mesh): 83 s on 32 vCPUs (Intel Xeon).", "Our DFT code, r²SCANh single point (2 atoms, 5×5×5 k-mesh): 4 s on 16 vCPUs (Intel Xeon).", "Our DFT code, r²SCANh DFPT permittivity and Born charges with their ground state, 2 runs (2 atoms): 14 s (5×5×5 k-mesh) and 40 s (8×8×8 k-mesh) on 16 vCPUs (Intel Xeon).", "Together these used 60 vCPU-minutes."]}}